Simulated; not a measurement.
{"formula": "Ba4Sb2O", "space_group": "P2_1/m", "property": "band gap", "method": {"name": "HSE06, without phonons or spin–orbit coupling, but for the values that name the coupling", "program": "dft", "known_error": "In our tests on 150 semiconductors to which it gave 1 to 4 eV, HSE06 missed the measured gap by 0.3 eV on average, and was up to about 1 eV too narrow in ionic ones."}, "notes": ["The change that spin–orbit coupling makes to the gap is from HSE06 made self-consistent with it.", "In our tests on 16 gaps under 4 eV, HSE06 with the coupling was 0.2 eV narrower than measured on average, and it can be 1 eV narrower in an ionic crystal.", "Coordinates of k are in the reciprocal axes of the conventional cell."], "values": {"band_gap_eV": 1.43, "gap_type": "indirect", "valence_top_at": "Γ", "conduction_bottom_at": "zone-boundary point k = (0.5, 0, 0)", "least_direct_gap_eV": 1.49, "least_direct_gap_at": "Γ", "band_gap_with_spin_orbit_eV": 1.28, "least_direct_gap_with_spin_orbit_eV": 1.34}, "structure": {"cell": {"a": 7.247, "b": 7.553, "c": 10.322, "beta": 111.2}, "sites": [["Ba", "2e", 0.0828, 0.25, 0.3531], ["Ba", "2e", 0.1272, 0.25, 0.9477], ["Ba", "4f", 0.4819, 0.5012, 0.7318], ["Sb", "2e", 0.7026, 0.25, 0.0406], ["Sb", "2e", 0.8019, 0.25, 0.5843], ["O", "2e", 0.2955, 0.25, 0.211]], "relaxed_in": "r²SCAN+rVV10", "starting_structure": "a calculated one from the Alexandria database"}, "ground_state": {"method": "r²SCAN+rVV10", "program": "dft", "energy_above_hull_meV_per_atom": 63, "band_gap_eV": 1.16, "band_gap_with_spin_orbit_eV": 1.04, "magnetic_order": "none"}, "notes_on_the_results": {"notes": ["The remaining notes are on the crystal's structure and ground state.", "The crystal lies 63 meV per atom above another structure of this formula, one built by analogy with a form of Ba₄Bi₂O, in space group I4mm.", "Another structure of this formula, one from the Materials Project in space group I4/mmm, lies 59 meV per atom below the crystal."]}, "run_times": {"this_property": ["HSE06 single point with band energies (14 atoms, 30 k-points, bands at 6 k-points): 24 s on 32 vCPUs (AMD EPYC).", "HSE06 single point with band energies (14 atoms, 12 k-points, bands at 1 k-point): 14 s on 16 vCPUs (AMD EPYC).", "HSE06+SOC single point with band energies (14 atoms, 12 k-points, bands at 1 k-point): 39 s on 32 vCPUs (AMD EPYC).", "Together these used 37 vCPU-minutes."]}}